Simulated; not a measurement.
{"property": "core-level binding energies and their shifts (XPS)", "surface": "amorphous Al₂O₃ with 7.2 OH per nm²", "species": "Hf(NEt2)4 (tetrakis(diethylamido)hafnium), adsorbed whole. Its Hf is bonded to 1 O of the surface. It accepts 1 hydrogen bond.", "structure_from": "r²SCAN+rVV10 in our DFT code relaxed it, after a search with a learned potential. It's the lowest structure found in which the adsorbate stays whole, but the search also met a lower product of a reaction. In that functional it lies at -1.46 eV from the clean slab and the free adsorbate.", "series": ["Core levels after adsorption of compounds of Hf on amorphous Al₂O₃ with 7.2 OH per nm², changing the ligands", "Core levels after adsorption of Hf(NEt2)4 on hydroxylated amorphous oxides, changing the oxide"], "slab": "The slab was cut from a glass that the learned potential PET-MAD-S 1.6 quenched from the melt, and that r²SCAN+rVV10 relaxed to zero stress. Its lower part is held, and carries three split water molecules. That potential placed the water, and annealed the slab, and r²SCAN+rVV10 then chose among several forms. The cell holds 2 copies of that patch, and the counts and areas in its description are for one. Here its cell has 72 Al, 122 O, 68 H, Hf, 16 C and 4 N in all, on 2.22 nm², which makes 0.45 of the added species per nm². This is one patch of 1.1 nm² of one glass, whose sites differ from each other and from other patches'. The clean face is metastable, as a rearranged form of a slab of 111 atoms lies about 1.0 eV lower in r²SCAN+rVV10.", "definition": "A binding energy is the energy that takes one electron out of that atom's core shell, with the other electrons relaxed and the nuclei held, as in the main line of an X-ray photoelectron spectrum (XPS). It counts from the clean face's vacuum level, with the substrate's own lines held where they are on the clean face, as spectra are aligned in practice. A measured spectrum counts from the sample's Fermi level, and so lies several eV lower, so it's the distances between the lines here, the substrate's included, that compare with one. A shift is this line less the other, so that a positive one is a higher binding energy. Its initial-state part is the change in the depth of the shell's Kohn–Sham level without a hole, and its final-state part is the rest, which is negative where the hole is better screened. Satellites, multiplets and vibrations are left out.", "method": "Plane-wave PAW DFT in VASP 6.6.1, in r²SCAN, HSE06 and PBEsol, all on that one structure, with a cutoff of 450 eV, real-space projectors, Gaussian smearing of 0.05 eV, the Γ point, and the Coulomb kernel cut off across the vacuum. The PAW files are Al_GW, O, H, Hf_sv_GW, C and N_GW. Each energy is the difference of two self-consistent total energies, with and without the hole (ΔSCF). The hole is spherical and has no spin, and the rest of the core is frozen. The runs have no spin. The electron leaves the slab. Our own classical correction turns the thin slab, with a hole in every cell, into a thick solid with one hole. It treats the hole as a charge in a layered dielectric (after Komsa and Pasquarello, Phys. Rev. Lett. 110, 095505, 2013), whose permittivity is the slab's own answer to a field in r²SCAN. With a hole the bands' fillings are held, with few or no empty bands, so VASP's warnings of too few bands and of their order are expected. The energy is minimised until a step gains under 3 meV, or for at most 16 steps (twice, if those still gain over 30), in PBEsol from the ground state's orbitals, and then in each other functional from the last one's. That aims at the state which grows out of the ground state, though where the hole pulls an empty level down, electrons can drift into it. Charges are Bader's, from critic2, and count the hole's own. They're only a rough guide to a shift, since a hole makes its atom's basin swell, and the border between two atoms of one element moves easily. So a species' gain of Bader electrons overstates what the hole draws from the slab, most of all where its atom is bonded to the surface. A bond here is a distance within about 0.4 Å of the sum of two covalent radii.", "scale": "The calculation gives only differences, so each functional is made to match one measured line of each element, which no shift depends on: Hf 4f7/2 at 14.2 eV from the Fermi level in hafnium (as given by the X-Ray Data Booklet), with HSE06 made to match r²SCAN on HfCl4 gas instead; N 1s at 405.52 eV in NH3 gas (as given by Jana and Herbert, 2023); C 1s at 290.84 eV in CH4 gas (as given by Wang and Chong, 2025); O 1s at 539.9 eV in H2O gas (as given by Ozaki et al., 2016); Al 2p3/2 at 72.7 eV from the Fermi level in aluminium (as given by Preobrajenski et al., 2021), with HSE06 made to match r²SCAN on AlCl3 gas instead. ", "known_errors": "Our lab check was on OH, water and small molecules on oxides, half of them on TiO₂. r²SCAN missed 14 measured shifts between two lines of one element in one sample by 0.30 eV on average, or 11% of their mean size (HSE06 by 0.31 eV and PBEsol by 0.29 eV), and by 1.1 at most, and had the right sign in 14 of the 14 of 0.2 eV or more. It missed 4 distances between lines of unlike elements by 0.34 eV on average, or 0.16% (HSE06 by 0.26 eV and PBEsol by 0.53 eV), and by 0.5 at most. That met our own marks. It had no case like this one, with such a species on this sort of substrate, so these values' errors may be larger. A transition metal's own line in a compound is less sure: r²SCAN missed 6 measured shifts of Ti, Cr, Fe and Co between gases by 0.45 eV on average, or 18% (HSE06 by 0.30 eV). The scale of Hf and Al is set in a metallic crystal, and carries over to other materials less well. On such scales r²SCAN's binding energies of gases were off from measurements by -0.1 to +0.1 eV for Sn, -1.2 to -0.3 eV for Ti, -1.1 to -0.3 eV for Cr, +0.3 to +0.4 eV for Fe and +0.2 to +0.9 eV for Co (at most 0.3%), and no other element was tested. A distance between such a line and another element's has that error too, and shifts between like compounds should be surer. On the molecules by which we chose the PAW files, r²SCAN's shifts differed on average from those of all-electron PySCF, whose whole core relaxes, by 0.04 eV for Hf (2%; 3 molecules; 0.25 eV in the final-state part alone), 0.04 eV for N (1%; 8 molecules; 0.02 eV in the final-state part alone), 0.05 eV for C (1%; 10 molecules; 0.03 eV in the final-state part alone), 0.03 eV for O (2%; 8 molecules; 0.05 eV in the final-state part alone) and 0.15 eV for Al (6%; 6 molecules; 0.09 eV in the final-state part alone). In tests on a few insulators and semiconductors, a line moved by 0.03 eV on average and 0.16 at most with the holes twice as far apart, at the same coverage (21 holes, in PBEsol); by 0.03 eV on average and 0.10 at most with a thicker slab (9 holes, in PBEsol); by 0.01 eV on average and 0.08 at most with a finer k-mesh (15 holes, in PBEsol); by 0.03 eV on average and 0.13 at most with a cutoff of 600 eV and exact projectors (9 holes, in r²SCAN). Between our thin slabs of one compound, the distance of the substrate's own lines from each other varies by up to about 0.4 eV (0.7 in SrTiO₃). No shift of a surface species from a free molecule was checked against measurements, and such a one also has the error of the face's vacuum level. The lines are for this coverage, and include the field of the species in the other cells. In three PBEsol tests outside metals, a quarter of the coverage moved a line by 0.14 to 0.37 eV, or 14 to 27% of the species' change to the vacuum level. A line also depends on its structure: bonds 0.02 Å shorter moved one molecule's Hf 4f by 0.22 eV.", "substrate": {"about": "Its own lines are of a hole on one atom near the clean slab's middle, which is only 5 Å under its outermost atoms, moved by their initial-state shifts to the mean of that element's atoms there.", "binding_energy_eV": {"Al 2p3/2": {"r²SCAN": 79.2, "HSE06": 79.16, "PBEsol": 78.93}, "O 1s": {"r²SCAN": 536.03, "HSE06": 535.99, "PBEsol": 536.04}}, "standard_deviation_of_those_atoms'_levels_in_r²SCAN_eV": {"Al": 0.38, "O": 0.44}, "electronic_permittivity_in_the_slab's_middle_in_r²SCAN": 2.8, "change_of_the_vacuum_level_from_the_clean_face's_in_r²SCAN_eV": 0.24}, "lines": [{"line": "Hf 4f7/2", "atom": "Hf1", "which_is": "Hf in Hf(NEt2)4, bonded to 4 N, and to O of the surface", "atoms_like_it_with_itself": 1, "bond_lengths_ang": {"N": [2.06, 2.06, 2.07, 2.15], "surface O": [2.31]}, "height_over_the_clean_face's_outermost_heavy_atom_ang": 1.7, "binding_energy_eV": {"r²SCAN": 19.53, "HSE06": 19.51, "PBEsol": 19.22}, "shifts": [{"from": "free Hf(NEt2)4's Hf bonded to 4 N", "eV": {"r²SCAN": -0.52, "HSE06": -0.54, "PBEsol": -0.55}, "initial-state_part_in_r²SCAN_eV": 0.05, "final-state_part_in_r²SCAN_eV": -0.57}], "in_r²SCAN": {"bader_charge_without_and_with_the_hole_e": [2.4, 2.39], "species'_gain_of_bader_electrons_with_the_hole": 0.12, "correction_for_the_hole's_images_already_included_eV": 1.99}}, {"line": "N 1s", "atom": "N2", "which_is": "N in Hf(NEt2)4, bonded to 2 C and Hf", "atoms_like_it_with_itself": 4, "bond_lengths_ang": {"C": [1.45, 1.45], "Hf": [2.15]}, "hydrogen_bonds": ["accepted from O, 1.89 Å from the H"], "height_over_the_clean_face's_outermost_heavy_atom_ang": 1.3, "binding_energy_eV": {"r²SCAN": 401.75, "HSE06": 401.79, "PBEsol": 401.92}, "shifts": [{"from": "free Hf(NEt2)4's N bonded to 2 C and Hf", "eV": {"r²SCAN": -0.79, "HSE06": -0.83, "PBEsol": -0.81}, "initial-state_part_in_r²SCAN_eV": -0.26, "final-state_part_in_r²SCAN_eV": -0.53}], "in_r²SCAN": {"bader_charge_without_and_with_the_hole_e": [-1.29, -1.21], "species'_gain_of_bader_electrons_with_the_hole": 0.11, "range_of_the_like_atoms'_initial-state_shifts_from_this_one_eV": [-0.3, 0.15], "correction_for_the_hole's_images_already_included_eV": 1.95}}, {"line": "C 1s", "atom": "C3", "which_is": "C in Hf(NEt2)4, bonded to 2 H, N and C", "atoms_like_it_with_itself": 8, "bond_lengths_ang": {"H": [1.1, 1.1], "N": [1.46], "C": [1.52]}, "height_over_the_clean_face's_outermost_heavy_atom_ang": 2.5, "binding_energy_eV": {"r²SCAN": 289.82, "HSE06": 289.84, "PBEsol": 289.82}, "shifts": [{"from": "free Hf(NEt2)4's C bonded to 2 H, N and C (the mean of 8 such atoms, at 290.67 eV in r²SCAN, which lie from 290.57 to 290.90)", "eV": {"r²SCAN": -0.85, "HSE06": -0.87, "PBEsol": -0.87}, "initial-state_part_in_r²SCAN_eV": -0.26, "final-state_part_in_r²SCAN_eV": -0.59}], "in_r²SCAN": {"bader_charge_without_and_with_the_hole_e": [0.54, -0.72], "species'_gain_of_bader_electrons_with_the_hole": 0.07, "range_of_the_like_atoms'_initial-state_shifts_from_this_one_eV": [-0.25, 0.26], "correction_for_the_hole's_images_already_included_eV": 2.0}}, {"line": "C 1s", "atom": "C4", "which_is": "C in Hf(NEt2)4, bonded to 3 H and C", "atoms_like_it_with_itself": 8, "bond_lengths_ang": {"H": [1.09, 1.09, 1.09], "C": [1.52]}, "height_over_the_clean_face's_outermost_heavy_atom_ang": 1.8, "binding_energy_eV": {"r²SCAN": 289.09, "HSE06": 289.09, "PBEsol": 289.08}, "shifts": [{"from": "free Hf(NEt2)4's C bonded to 3 H and C", "eV": {"r²SCAN": -0.9, "HSE06": -0.91, "PBEsol": -0.9}, "initial-state_part_in_r²SCAN_eV": -0.26, "final-state_part_in_r²SCAN_eV": -0.64}], "in_r²SCAN": {"bader_charge_without_and_with_the_hole_e": [0.04, -1.09], "species'_gain_of_bader_electrons_with_the_hole": 0.06, "range_of_the_like_atoms'_initial-state_shifts_from_this_one_eV": [-0.11, 0.6], "correction_for_the_hole's_images_already_included_eV": 1.97}}, {"line": "O 1s", "atom": "O5", "which_is": "surface O bonded to H and Al, and to Hf of the species", "atoms_like_it_with_itself": 1, "bond_lengths_ang": {"H": [0.99], "Al": [1.83], "species Hf": [2.31]}, "hydrogen_bonds": ["donated to N, 1.89 Å from the H"], "height_over_the_clean_face's_outermost_heavy_atom_ang": -0.5, "binding_energy_eV": {"r²SCAN": 535.87, "HSE06": 535.86, "PBEsol": 535.86}, "shifts": [{"from": "the substrate's own line", "eV": {"r²SCAN": -0.16, "HSE06": -0.13, "PBEsol": -0.18}, "initial-state_part_in_r²SCAN_eV": -0.21, "final-state_part_in_r²SCAN_eV": 0.05}], "in_r²SCAN": {"bader_charge_without_and_with_the_hole_e": [-1.48, -0.9], "correction_for_the_hole's_images_already_included_eV": 1.87}}], "agreement_of_the_functionals": {"shifts_whose_sign_they_agree_on": 5, "shifts_whose_sign_they_disagree_on": 0, "their_mean_span": "0.03 eV, or 5% of the shifts' mean size"}, "clean_face's_top_atoms'_binding_energies_in_r²SCAN_eV": ["O bonded to H and 2 Al, 1.3 Å deep: 537.32", "O bonded to H and 2 Al, 2.4 Å deep: 537.54", "O bonded to H and Al, 0.0 Å deep: 536.31", "O bonded to H and Al, 0.5 Å deep: 537.19", "O bonded to H and 3 Al, 2.9 Å deep: 537.35", "O bonded to 3 Al, 2.8 Å deep: 535.97", "O bonded to 3 Al, 2.8 Å deep: 536.76", "O bonded to 2 Al, 2.5 Å deep: 535.84"], "structure": {"about": "In Å, with z along the outward normal. The atoms with lines are numbered, and the rest of the species and the slab's nearest atoms follow.", "cell_ang": [[14.947, 0.0, 0.0], [-0.473, 14.837, 0.0], [0.0, 0.0, 28.0]], "atoms": ["Hf1 0.00 0.00 0.00", "N2 -1.80 -1.09 -0.44", "C3 0.61 2.96 0.71", "C4 1.43 4.06 0.05", "O5 -0.05 -0.30 -2.29", "C -2.17 3.43 -0.35", "C -1.06 2.68 -1.08", "N -0.07 2.05 -0.21", "H -2.66 2.80 0.39", "H -1.80 4.32 0.17", "H -2.94 3.75 -1.07", "H -1.51 1.89 -1.69", "H -0.57 3.37 -1.79", "H -0.12 3.43 1.39", "H 1.26 2.36 1.35", "H 2.22 3.63 -0.57", "H 0.82 4.69 -0.59", "H 1.89 4.69 0.81", "C -0.20 1.50 4.03", "C -0.95 0.89 2.85", "N -0.17 -0.07 2.06", "C 0.28 -1.21 2.84", "C -0.83 -2.07 3.44", "H -0.79 2.29 4.49", "H 0.75 1.92 3.70", "H 0.02 0.76 4.81", "H -1.88 0.43 3.22", "H -1.26 1.69 2.18", "H 0.95 -0.90 3.65", "H 0.89 -1.84 2.18", "H -1.53 -2.39 2.66", "H -1.41 -1.52 4.19", "H -0.42 -2.95 3.93", "C -4.05 -0.09 -0.91", "C -2.88 -0.25 0.06", "C -2.12 -2.49 -0.27", "C -0.92 -3.40 -0.47", "H -3.73 0.42 -1.82", "H -4.46 -1.07 -1.17", "H -4.86 0.50 -0.46", "H -3.24 -0.62 1.03", "H -2.49 0.76 0.27", "H -2.92 -2.80 -0.96", "H -2.52 -2.66 0.75", "H -0.11 -3.13 0.21", "H -1.19 -4.44 -0.27", "H -0.56 -3.32 -1.50", "C 3.12 -1.40 -2.12", "C 2.27 -1.85 -0.93", "N 1.90 -0.79 -0.01", "C 2.95 -0.39 0.92", "C 3.84 0.75 0.43", "H 2.65 -0.56 -2.64", "H 3.24 -2.23 -2.83", "H 4.11 -1.10 -1.80", "H 1.36 -2.33 -1.30", "H 2.81 -2.65 -0.39", "H 3.58 -1.26 1.16", "H 2.47 -0.07 1.85", "H 4.53 1.07 1.23", "H 3.22 1.61 0.17", "H 4.45 0.45 -0.42", "H -0.93 -0.69 -2.07", "Al 0.15 0.00 -4.09", "H 4.03 2.15 -1.51", "H 0.86 -1.99 -3.20", "H -1.87 5.48 -1.51", "O 6.20 -1.01 -1.61", "H 2.90 3.84 -2.71", "H 1.22 1.61 -2.78", "H -4.37 -3.59 -2.69", "H -3.15 -5.35 -1.49", "O -4.65 0.25 -4.15", "H 6.46 -1.90 -1.39", "O 0.66 -1.88 -4.14", "O -3.11 -4.92 -2.34", "H 0.22 -5.77 -1.94", "O 2.09 4.22 -3.12", "O 1.21 1.51 -3.74", "O -1.56 0.77 -4.19", "H 5.38 -2.71 -4.37", "O -0.23 3.61 -4.50", "O 4.75 -4.05 -4.24", "O 4.28 2.70 -2.25", "O -1.84 6.40 -1.74", "Al -5.09 -1.53 -3.94"]}, "run_times": ["the ground state of a slab in VASP, in PBEsol and then r²SCAN and then HSE06, with its answer to a field (283 atoms): 8,228 s on 16 vCPUs (AMD EPYC).", "a core hole of a slab in VASP, in PBEsol and then r²SCAN and then HSE06, 5 runs (283 atoms): 5,153 to 7,023 s each on 16 vCPUs (AMD EPYC, Intel Xeon)."]}